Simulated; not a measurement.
{"formula": "CeCu4Al8", "space_group": "I4/mmm", "property": "relaxed structure and formation energy", "method": {"name": "r²SCAN", "program": "dft", "known_error": "On alloys and other crystals with few anions or none in our tests, it missed measured formation enthalpies by 0.05 eV per atom and volumes by 1.5% on average. Its competing phases and elements may have used any of our builds."}, "notes": ["A learned potential took the relaxation's first steps, and DFT finished it. No distortion of lower symmetry was looked for, except any that an order of spins or orbitals brings, so the crystal may be unstable against one.", "In our tests the cohesive energies of 22 transition metals missed by 0.4 eV per atom on average, and a compound carries its elements' errors in proportion.", "The states at the Fermi level are averaged over about 0.1 eV.", "A label such as Al1 counts that element's sites, in the structure's order.", "The formation energy is relative to fcc Ce, fcc Cu and fcc Al.", "Our list of phases has no other structure of this formula, so none was compared.", "r²SCAN leaves the 4f electron of trivalent Ce at the Fermi level, which can make an insulator a metal. A partly filled 4f shell has several states in r²SCAN, and a calculation can end in one that is up to 0.1 eV per atom above the lowest.", "r²SCAN can give a metal moments that are too large, or that the real one lacks, and can choose the wrong order.", "The moment on Ce is the spin alone, without the orbital moment, which opposes the spin and is usually larger."], "caution": "Some of these results are doubtful; see the notes after them.", "structure": {"cell": {"a": 8.811, "c": 5.119}, "sites": [["Ce", "2a", 0, 0, 0], ["Cu", "8f", 0.25, 0.25, 0.25], ["Al", "8i", 0.3487, 0, 0], ["Al", "8j", 0.2785, 0.5, 0]], "relaxed_in": "r²SCAN", "before_relaxation": {"source": "a calculated one from the Materials Project", "space_group": "I4/mmm", "cell": {"a": 8.805, "c": 5.107}, "sites": [["Ce", "2a", 0, 0, 0], ["Cu", "8f", 0.25, 0.25, 0.25], ["Al", "8i", 0.3488, 0, 0], ["Al", "8j", 0.2787, 0.5, 0]]}}, "values": {"formation_energy_eV_per_atom": -0.337, "energy_above_hull_meV_per_atom": 0, "cohesive_energy_eV_per_atom": 4.05, "band_gap_eV": 0.0, "states_at_fermi_level_per_eV_per_atom": 0.29, "unenhanced_sommerfeld_coefficient_mJ_per_K2_per_mol_of_atoms": 0.69, "density_g_per_cm3": 5.1, "volume_Å3_per_atom": 15.29, "magnetic_order": "antiferromagnetic", "kind_of_order_is_decided_in_this_method": false, "net_moment_μB_per_formula_unit": 0.0, "dimensions_of_bonding": 3, "is_polar": false, "nearest_neighbours_Å": {"Cu–Al": 2.56, "Cu–Cu": 2.56, "Al–Al": 2.67, "Ce–Al": 3.07}, "neighbours": {"Ce": "12 Al (4 at 3.07 and 8 at 3.22 Å) and 8 Cu at 3.37 Å", "Cu": "2 Cu at 2.56 Å, 8 Al (4 at 2.56 and 4 at 2.69 Å) and 2 Ce at 3.37 Å [icosahedron]", "Al1": "9 Al (1 at 2.67, 4 at 2.79 and 4 at 3.18 Å), 4 Cu at 2.69 Å and 1 Ce at 3.07 Å", "Al2": "4 Cu at 2.56 Å, 6 Al (2 at 2.76 and 4 at 2.79 Å) and 2 Ce at 3.22 Å [distorted icosahedron]"}, "lowest_mixture_of_other_formulas": [{"formula": "CeCu2Al5", "space_group": "Immm", "share_of_atoms": 0.538, "formation_energy_eV_per_atom": -0.396, "structure_is_from": "Alexandria"}, {"formula": "CuAl2", "space_group": "Fm-3m", "share_of_atoms": 0.346, "formation_energy_eV_per_atom": -0.211, "structure_is_from": "the Materials Project"}, {"formula": "CeCu6Al5", "space_group": "Fddd", "share_of_atoms": 0.115, "formation_energy_eV_per_atom": -0.4, "structure_is_by_analogy": true}], "energy_above_that_mixture_meV_per_atom": -5}, "notes_on_the_results": {"notes": ["The hull is built from a list of measured and predicted phases of these elements, in the same method. Most of those were relaxed by a learned potential and then loosely by DFT, which in a few left the potential's cell as it was. Where a further search of such a phase's structure and magnetic order ended lower and lowers the hull, that result counts.", "The relaxed crystal is itself among the listed phases, one from the Materials Project, and the Materials Project or the COD lists a sample in its space group.", "The magnetic order is undecided, since the lowest states are too close to rank with confidence."]}, "run_times": {"relaxation_and_ground_state": ["r²SCAN single point, 3 runs (13 atoms): from 23 s (45 k-points, spin-polarised) to 88 s (256 k-points, spin-polarised, light settings) on 4 vCPUs, summing to 2.6 min.", "r²SCAN single point, 7 runs (spin-polarised): from 24 s (26 atoms, 128 k-points, light settings) to 2.2 min (26 atoms, 240 k-points) on 16 vCPUs (AMD EPYC), summing to 9.0 min.", "r²SCAN relaxation, 5 runs (spin-polarised, 4 steps): from 50 s (13 atoms, 180 k-points) to 9.2 min (26 atoms, 108 k-points) on 16 vCPUs (AMD EPYC), summing to 21 min.", "r²SCAN single point with band energies (26 atoms, 240 k-points, bands at 124 k-points, spin-polarised): 2.3 min on 16 vCPUs (AMD EPYC).", "Together these used 8.7 vCPU-hours."]}}